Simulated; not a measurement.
{"formula": "NaBaP3O9·3H2O", "space_group": "P-1", "property": "relaxed structure and formation energy", "method": {"name": "r²SCAN", "program": "dft", "known_error": "On oxides and halides in our tests, it missed measured formation enthalpies by 0.07 eV per atom and volumes by 1% on average. Its competing phases and elements may have used any of our builds. Put on one zero, their energies agreed within 0.13 meV per atom in nine of ten, but about one magnetic run in fifty ended in another state."}, "notes": ["The hull is built from a list of measured and predicted phases of these elements, in the same method. Most of those were relaxed by a learned potential and then loosely by DFT, which in a few left the potential's cell as it was.", "The formation energy leaves out zero-point energy, which matters with so much hydrogen.", "A label such as H1 counts that element's sites, in the structure's order.", "Our list of phases has no other structure of this formula, so none was compared.", "The gap in r²SCAN is typically 20 to 30% too narrow, by our tests."], "values": {"formation_energy_eV_per_atom": -1.997, "energy_above_hull_meV_per_atom": 35, "cohesive_energy_eV_per_atom": 4.67, "band_gap_eV": 6.06, "gap_is_direct": false, "least_direct_gap_eV": 6.1, "density_g_per_cm3": 2.75, "volume_Å3_per_atom": 11.83, "magnetic_order": "none", "dimensions_of_bonding": 3, "is_polar": false, "nearest_neighbours_Å": {"H–O": 0.96, "P–O": 1.48, "Na–O": 2.34, "Ba–O": 2.7}, "neighbours": {"Na": "7 O at 2.34 to 2.66 Å", "Ba": "9 O at 2.70 to 2.96 Å", "H1, H2 and H6": "1 O at 0.97 to 0.98 Å, facing 1 O at 1.84 to 1.95 Å (O–H···O 150 to 164°)", "H3": "1 O at 0.99 Å, facing 1 O at 1.71 Å (O–H···O 172°)", "H4 and H5": "1 O at 0.96 to 0.97 Å, facing 1 O at 2.13 to 2.20 Å (O–H···O 112 to 153°)", "P1, P2 and P3": "4 O at 1.48 to 1.63 Å", "O1, O8 and O10": "1 P at 1.48 to 1.50 Å, 1 Na at 2.44 to 2.65 Å and 1 Ba at 2.70 to 2.89 Å", "O2": "1 P at 1.49 Å, 2 Na at 2.34 and 2.64 Å and 1 Ba at 2.96 Å", "O3 and O6": "1 P at 1.48 Å and 1 Ba at 2.79 to 2.86 Å", "O4 and O11": "2 P at 1.61 to 1.63 Å (125 to 127° apart)", "O5": "2 H at 0.97 and 0.99 Å (108° apart) and 2 Ba at 2.78 and 2.85 Å (Ba–O–Ba 106°)", "O7": "2 H at 0.96 and 0.98 Å (105° apart) and 1 Ba at 2.78 Å", "O9": "2 H at 0.97 Å (108° apart) and 1 Na at 2.41 Å", "O12": "2 P at 1.62 and 1.63 Å (127° apart) and 1 Na at 2.66 Å"}, "shortest_distances_of_other_pairs_Å": {"Na–Na": 3.65, "Na–Ba": 3.83}, "lowest_mixture_of_other_formulas": [{"formula": "Ba(H2PO4)2", "space_group": "Pccn", "share_of_atoms": 0.652, "formation_energy_eV_per_atom": -2.09, "structure_is_from": "the Materials Project"}, {"formula": "NaH2PO4", "space_group": "P2_1/c", "share_of_atoms": 0.348, "formation_energy_eV_per_atom": -1.922, "structure_is_from": "the Materials Project"}], "energy_above_that_mixture_meV_per_atom": 35}, "measured": ["The calculation began from the structure of COD 1007153 (Acta Crystallographica C 43, 390, 1987).", "Measured: density 2.771 g/cm³ (single crystal, X-ray density).", "Measured: volume 11.88 Å³/atom (diffraction)."], "structure": {"cell": {"a": 7.011, "b": 8.984, "c": 9.997, "alpha": 63.15, "beta": 83.9, "gamma": 75.66}, "sites": [["Na", "2i", 0.2077, 0.3706, 0.1281], ["Ba", "2i", 0.0452, 0.2412, 0.8018], ["H", "2i", 0.2107, 0.3336, 0.4665], ["H", "2i", 0.2921, 0.9723, 0.3459], ["H", "2i", 0.2738, 1.0149, 0.1358], ["H", "2i", 0.3258, 0.9124, 0.0387], ["H", "2i", 0.3962, 0.3586, 0.5156], ["H", "2i", 0.4841, 0.036, 0.2701], ["P", "2i", 0.1489, 0.6969, 0.5845], ["P", "2i", 0.2135, 0.7753, 0.8237], ["P", "2i", 0.456, 0.4738, 0.8023], ["O", "2i", 0.0043, 0.4029, 0.3364], ["O", "2i", 0.0675, 0.6907, 0.9335], ["O", "2i", 0.1455, 0.7923, 0.419], ["O", "2i", 0.1527, 0.8259, 0.6546], ["O", "2i", 0.2189, 0.9817, 0.0691], ["O", "2i", 0.2654, 0.927, 0.8206], ["O", "2i", 0.2908, 0.2991, 0.5542], ["O", "2i", 0.3276, 0.577, 0.2077], ["O", "2i", 0.3407, 0.0671, 0.2664], ["O", "2i", 0.3384, 0.3476, 0.9003], ["O", "2i", 0.3666, 0.5712, 0.633], ["O", "2i", 0.4176, 0.6336, 0.8445]], "relaxed_in": "r²SCAN", "before_relaxation": {"source": "a measured one from the Crystallography Open Database", "space_group": "P-1", "cell": {"a": 7.067, "b": 9.071, "c": 9.906, "alpha": 63.54, "beta": 84.03, "gamma": 74.03}, "sites": [["Na", "2i", 0.2184, 0.3669, 0.1316], ["Ba", "2i", 0.0502, 0.2365, 0.8088], ["H", "2i", 0.25, 0.303, 0.486], ["H", "2i", 0.27, 0.998, 0.326], ["H", "2i", 0.28, 0.999, 0.136], ["H", "2i", 0.347, 0.916, 0.041], ["H", "2i", 0.38, 0.332, 0.545], ["H", "2i", 0.46, 0.012, 0.321], ["P", "2i", 0.1428, 0.6896, 0.5822], ["P", "2i", 0.1988, 0.7739, 0.8215], ["P", "2i", 0.4572, 0.4722, 0.801], ["O", "2i", 0.0029, 0.4113, 0.3368], ["O", "2i", 0.0538, 0.6939, 0.9306], ["O", "2i", 0.1348, 0.7826, 0.4164], ["O", "2i", 0.1391, 0.8208, 0.6515], ["O", "2i", 0.2375, 0.9707, 0.0773], ["O", "2i", 0.2464, 0.9238, 0.8193], ["O", "2i", 0.3113, 0.2802, 0.5644], ["O", "2i", 0.3259, 0.5722, 0.2089], ["O", "2i", 0.3498, 0.0682, 0.2887], ["O", "2i", 0.3529, 0.3405, 0.8983], ["O", "2i", 0.3653, 0.5671, 0.6311], ["O", "2i", 0.4043, 0.6291, 0.8469]]}}, "notes_on_the_results": {"notes": ["DFT reaches this structure both by itself and after a learned potential has taken the relaxation's first steps. No distortion of lower symmetry was looked for, except any that an order of spins or orbitals brings, so the crystal may be unstable against one.", "Through its 7 O, Na shares a face with 1 Ba, edges with 1 Na, 1 Ba and 1 P, and corners with 5 P. Through its 9 O, Ba shares a face with 1 Na, edges with 1 Na and 1 Ba, and corners with 6 P. Through its 4 O, P1 shares corners with 1 Na, 2 Ba and 2 P (P–O–P 125 to 127°). Through its 4 O, P2 shares corners with 3 Na, 2 Ba and 2 P (P–O–P 127°). Through its 4 O, P3 shares an edge with 1 Na, and corners with 1 Na, 2 Ba and 2 P (P–O–P 125 to 127°).", "The formation energy is relative to bcc Na, bcc Ba, H₂ molecules, black P (measured enthalpies usually start from red P or else from white P, which lies higher) and O₂ molecules.", "The relaxed crystal is itself among the listed phases, one from the Materials Project, and the Materials Project or the COD lists a sample in its space group.", "No moments survive from a start with parallel spins.", "The band gap is indirect, from the zone-boundary point k = (0.5, 0.5, 0) to Γ. The least direct gap lies at Γ. Here k is in the reciprocal axes of the conventional cell."]}, "run_times": {"relaxation_and_ground_state": ["The learned potential PET-MAD, first guess at the structure, which DFT may not use (46 atoms): 33 s on 4 vCPUs (AMD EPYC).", "r²SCAN single point, 3 runs (46 atoms): from 19 s (24 k-points, spin-polarised) to 25 s (80 k-points) on 16 vCPUs (AMD EPYC), summing to 69 s.", "r²SCAN relaxation, 2 runs (46 atoms): 27 s (12 k-points, 13 steps) and 47 s (24 k-points, 10 steps) on 16 vCPUs (AMD EPYC).", "r²SCAN single point with band energies, 2 runs (46 atoms, 24 k-points): 21 s (bands at 29 k-points) and 41 s (bands at 107 k-points) on 16 vCPUs (AMD EPYC).", "Together these used 57 vCPU-minutes."]}}